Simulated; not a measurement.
{"series": "The Al vacancy on Al2Ti (space group Cmmm)", "what_changes": "the face", "about": "These values are gathered from the members' own records, and the series may have further members that aren't given here. A pair of members is compared in the methods that have both. The methods disagree on it if two put it in opposite orders, each by more than any stated margin, and it's otherwise too close to tell if one is within that margin. Signs are counted likewise. A percentage is null where the mean size is within the margin. Agreement between methods doesn't show that they're right.", "quantities": [{"quantity": "its migration barrier in the easiest direction, in eV", "methods_and_checks": ["Plane-wave DFT, on the structures of each member's meta-GGA, which began from a learned potential's search. PBEsol and RPBE are single points. A migration barrier is the highest saddle of the lowest route found on which the defect advances without end, over the lowest form that has the same atoms, which needn't lie on that route. The faces are bare and relaxed, and are ideal cuts unless a note says otherwise. A plane's energy here is the mean of an ideal cut's two sides, so a single face of another plane can be lower. This method missed its lab check. The main method differed from 11 measured barriers of a metal's own adatom, on faces of Al, Cu, Ir, Rh and W, by 22% on average (9 too high), and gave no value for 1 more. Our limit for passing is 20%. Vacancies, formation energies and compounds' faces are unchecked."], "members": [{"member": "(001)", "note": "Its cell has 75 sites. In r²SCAN the Al adatom on (001) forms for under 0.15 eV, so in equilibrium this face wouldn't stay as it was cut.", "r²SCAN": 0.4, "PBEsol": 0.38, "RPBE": 0.36}, {"member": "(010)"}, {"member": "(110)"}]}, {"quantity": "its activation energy in the easiest direction, with its effective formation from the bulk at the exact composition, in eV", "methods_and_checks": ["Plane-wave DFT, on the structures of each member's meta-GGA, which began from a learned potential's search. PBEsol and RPBE are single points. A migration barrier is the highest saddle of the lowest route found on which the defect advances without end, over the lowest form that has the same atoms, which needn't lie on that route. The faces are bare and relaxed, and are ideal cuts unless a note says otherwise. A plane's energy here is the mean of an ideal cut's two sides, so a single face of another plane can be lower. This method missed its lab check. The main method differed from 11 measured barriers of a metal's own adatom, on faces of Al, Cu, Ir, Rh and W, by 22% on average (9 too high), and gave no value for 1 more. Our limit for passing is 20%. Vacancies, formation energies and compounds' faces are unchecked."], "members": [{"member": "(001)", "note": "Its cell has 75 sites. In r²SCAN the Al adatom on (001) forms for under 0.15 eV, so in equilibrium this face wouldn't stay as it was cut.", "r²SCAN": 0.95, "PBEsol": 0.99, "RPBE": 0.86}, {"member": "(010)"}, {"member": "(110)"}]}]}